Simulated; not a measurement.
{"formula": "MnGa2O4", "space_group": "Fd-3m", "property": "a calculation that gave no result", "of": {"calculation": "magnetocrystalline anisotropy", "settings": {"functional": "r2SCAN", "self-consistent": false}}, "method": {"name": "magnetocrystalline anisotropy, for the crystal as relaxed in r²SCAN+U (U = 1.7 eV on Mn)", "program": "dft"}, "notes": ["The remaining notes are on the crystal's structure and ground state.", "In our tests on oxides of divalent Mn or Ni, the gap in r²SCAN with a U was mostly too narrow, by up to 1.8 eV.", "r²SCAN+U can choose the wrong magnetic order, or give one to a crystal that really has none."], "structure": {"origin_choice": 2, "cell": {"a": 8.454}, "sites": [["Mn", "8a", 0.125, 0.125, 0.125], ["Ga", "16d", 0.5, 0.5, 0.5], ["O", "32e", 0.2642, 0.2642, 0.2642]], "relaxed_in": "r²SCAN+U (U = 1.7 eV on Mn)", "starting_structure": "a calculated one from the Open Quantum Materials Database"}, "ground_state": {"method": "r²SCAN+U", "program": "dft", "energy_above_hull_meV_per_atom": 0, "magnetic_order": "antiferromagnetic"}, "notes_on_the_results": {"notes": ["It gave no orbital moments. Spin–orbit coupling is added to the collinear state by second variation. In r²SCAN the spin moments within atomic spheres are Mn ±4.00, O ±0.05 μB. This calculation leaves out the U, so its moments and gap differ from the ground state's. Without spin–orbit coupling, and on a rough k-mesh, the gap is about 1.8 eV. The crystal and its order are cubic, so to second order in the coupling no direction is favoured. The fourth-order constant that is left isn't calculated. Orbital moments within atomic spheres are all under 0.002 μB. The finest k-mesh has 64 points, with 92 empty bands and a smearing of 0.05 eV."]}, "run_times": {"this_calculation": ["r²SCAN single point with force-theorem magnetic anisotropy (14 atoms, 4×4×4 k-mesh, spin-polarised): 19 s on 4 vCPUs (AMD EPYC)."]}}